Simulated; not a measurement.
{"formula": "Ca5Zn3", "space_group": "I4/mcm", "property": "surface energy and work function", "of": {"face": "(0 0 1)", "terminations": ["Zn, with 2 Ca at 1.60 Å beneath it as cut", "2 Ca, with CaZn2 at 2.28 Å beneath it as cut"]}, "method": {"name": "r²SCAN on a slab", "program": "dft", "known_error": "In our r²SCAN tests on four faces of Fe and Ni, work functions were 0.25 to 1.0 eV too low, and Fe's mean surface energy matched measurement; other magnets' are untested."}, "notes": ["The slab was started in the crystal's magnetic order, and no other was tried at the face.", "The surface stress is rough: in our test on one face of a metal, it went from 0.8 to 1.9 N/m with the mesh and the thickness.", "The cut breaks 19.8 Ca–Ca (3.61 to 4.18 Å) and 13.2 Ca–Zn (3.29 Å) bonds per nm², for the two new faces together.", "The slab's two sides differ, so its energy and stress are their means, and any pair of numbers is in the order of the terminations.", "The slab is bare and stoichiometric. A learned potential (PET-OMat) chose its cut and starting positions, from which r²SCAN relaxed it, with its middle held. A reconstruction may have been missed, and no other thickness was tried."], "caution": "The crystal's structure or ground state is in some doubt; see the notes after the results.", "values": {"mean_surface_energy_J_per_m2": 0.63, "work_function_eV": [3.55, 2.81], "mean_tensile_surface_stress_averaged_over_directions_N_per_m": -0.8, "outer_atoms_move_out_from_slab_middle_A": [{"Zn": -0.88}, {"Ca": -0.12}]}, "structure": {"cell": {"a": 7.784, "c": 15.521}, "sites": [["Ca", "4c", 0, 0, 0], ["Ca", "16l", 0.1735, 0.6735, 0.1471], ["Zn", "4a", 0, 0, 0.25], ["Zn", "8h", 0.3868, 0.8868, 0]], "relaxed_in": "r²SCAN", "starting_structure": "a calculated one from the Materials Project", "slab": {"atoms": 32, "thickness_A": 15.5, "surface_cell": {"a": 7.78, "b": 7.78, "gamma": 90.0}}}, "ground_state": {"method": "r²SCAN", "program": "dft", "energy_above_hull_meV_per_atom": 0, "magnetic_order": "ferromagnetic"}, "notes_on_the_results": {"notes": ["Another cut of this face gives 0.61 J/m².", "The remaining notes are on the crystal's structure and ground state.", "DFT often gives a metal weak moments that the real one lacks, so this one's may not be real."]}, "run_times": {"this_property": ["The learned potential PET-OMat, first guess at the structure, which DFT may not use (16 atoms): 8 s on 4 vCPUs (Intel Xeon).", "The learned potential PET-OMat, screening and relaxations of candidate slabs, 3 runs (at most 96 atoms): from 53 s (1 face) to 3.2 min (13 faces) on 16 vCPUs (Intel Xeon), summing to 5.1 min.", "r²SCAN relaxation in a fixed cell, 9 runs (spin-polarised, cell with vacuum): from 2.6 min (32 atoms, 25 k-points, 5 steps) to 25 min (64 atoms, 12 k-points, 4 steps) on 16 vCPUs (AMD EPYC), summing to 78 min.", "r²SCAN single point, 11 runs (spin-polarised): from 2.7 min (16 atoms, 432 k-points) to 20 min (64 atoms, 24 k-points, cell with vacuum) on 16 vCPUs (AMD EPYC), summing to 1.7 h.", "Together these used 49 vCPU-hours.", "These runs were for 7 cuts of its faces together."]}}